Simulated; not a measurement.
{"formula": "Sr7GeN6", "space_group": "Pbcn", "property": "point defect", "of": {"defect": "Al on Ge's site"}, "method": {"name": "HSE06 supercell at one k-point, with the atoms held where r²SCAN left them after a search in PBEsol, and corrected for its size", "program": "VASP 6.6.1, with our DFT code for the band gap and the permittivities, and pydefect 0.10.1 for the correction", "known_error": "Only two deep acceptors' levels were checked, which were 0.06 and 0.13 eV deeper than measured; it binds localised holes less deeply than our study in r²SCAN, by up to 2 eV in the widest gaps."}, "notes": ["Charges from +3 to −1 were calculated, in a supercell of 112 atoms whose images lie 13.1 Å apart. There, at one mean-value k-point, away from Γ, VASP relaxed 17 defect structures with PBEsol, and then, with r²SCAN, the best at each charge that the defect held. A relaxation stops, often at its first step in the second functional, once it is predicted to gain under 4 meV more in the first or 8 meV in the second, and that gain is counted. One that runs out of steps may have up to 50 meV left. The size correction (after Kumagai and Oba) uses a static permittivity of 17 to 20 by axis.", "Only the nearest neighbours are listed, so longer bonds may be left out.", "The remaining notes are on the crystal's structure and ground state.", "The gap in r²SCAN is typically 20 to 30% too narrow, by our tests."], "caution": "Some of these results are doubtful; see the notes after them.", "structure": {"cell": {"a": 11.555, "b": 6.565, "c": 13.832}, "sites": [["Sr", "4c", 0, 0.0624, 0.25], ["Sr", "8d", 0.0383, 0.2367, 0.5211], ["Sr", "8d", 0.205, 0.3914, 0.1228], ["Sr", "8d", 0.2253, 0.3555, 0.8741], ["Ge", "4c", 0, 0.5725, 0.25], ["N", "8d", 0.0448, 0.4043, 0.3559], ["N", "8d", 0.1264, 0.2572, 0.7091], ["N", "8d", 0.1661, 0.0945, 0.9975]], "relaxed_in": "r²SCAN", "starting_structure": "a measured one from the Crystallography Open Database"}, "values": {"host_band_gap_eV": 2.15, "stable_charges": null, "transition_levels": [{"charges": "+2/-1", "above_valence_band_eV": null, "below_conduction_band_eV": null}]}, "ground_state": {"method": "r²SCAN", "program": "our DFT code", "energy_above_hull_meV_per_atom": 0, "magnetic_order": "none"}, "notes_on_the_results": {"notes": ["VASP then ran HSE06 on five of the defect's structures and on the perfect cell, with the atoms held. Those are the states that were stable in r²SCAN or might become so, and the hybrid hasn't tested any other charge. The valence-band top is the perfect cell's highest level, moved by r²SCAN's step from its k-point to the true top, and the gap of 2.2 eV is HSE06's by our DFT code.", "The study in r²SCAN has these doubts. The closed shell at a charge of +1 came out unstable beside a stable open one, from whose structure it wasn't started. So a lower form or spin of it may have been missed, and its energy and levels aren't settled. By this method a hole also traps itself in the perfect crystal, by perhaps 0.23 eV, so no more than the rest of its depth binds it to the defect. The hybrid ran only on its structures, so a level beside a charge of +1 isn't settled here either.", "As the Fermi level rises through the gap, the defect's charge seems to go from +2 to −1. (+2/−1) isn't settled, and came out 0.61 eV above the valence-band top and 1.54 eV below the conduction-band bottom. It takes more than one electron at once (negative U), and there the charge +1 lies 0.21 eV higher and 0 lies 0.02 eV higher.", "Counting from the valence-band top, the study from r²SCAN's energies, in the same gap, has (+2/0) at 0.54 eV; (0/−1) at 0.61 eV. That study's energy at a charge of 0 isn't plain r²SCAN's, whose self-interaction tends to spread a carrier. The trapped hole's energy is taken from its orbital, as calculated in the same structure without that carrier. Not all of that study's levels are settled.", "At a charge of −1, it has 4 N at 1.94 Å, where Ge had 4 N at 1.92 Å. At a charge of +2, with one unpaired electron and 88% of the atoms' spin on two N, it has 4 N at 1.82 to 1.91 Å, where Ge had 4 N at 1.92 Å, and lies 0.3 Å off the site, and 2 N atoms have moved 0.9 Å off their sites, and two N have formed a bond of 1.46 Å.", "With self-interaction taken out, the study in r²SCAN traps a hole 0.61 eV from the valence-band top, at a charge of 0. Methods can differ by half an eV or more on such a carrier, even on one structure."]}, "run_times": {"this_property": ["Our DFT code, r²SCAN single point (56 atoms, 8 k-points): 30 s on 4 vCPUs (AMD EPYC).", "Our DFT code, HSE06 single point with band energies (56 atoms, 6 k-points, bands at 1 k-point): 3.9 min on 32 vCPUs (AMD EPYC).", "Our DFT code, r²SCAN single point with band energies (56 atoms, 45 k-points, bands at 4 k-points): 21 s on 16 vCPUs (AMD EPYC).", "Our DFT code, r²SCAN DFPT Γ-point phonons, permittivity and Born charges with their ground state (56 atoms, 16 k-points, further k-points of its own for the field's response): 6.5 min on 16 vCPUs (AMD EPYC).", "pydefect, finite-size charge corrections, 27 runs: 2 to 6 s each on 4 vCPUs, summing to 73 s.", "Its runs, timed or not, include those on the perfect crystal, and the semilocal search for the defect's structures."]}}